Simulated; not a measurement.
{"formula": "BaAg2SnSe4", "space_group": "I222", "property": "point defect", "of": {"defect": "Ag vacancy"}, "method": {"name": "HSE06 supercell at one k-point, with the atoms held where r²SCAN+rVV10 left them after a search in PBEsol, and corrected for its size", "program": "VASP 6.6.1, with our DFT code for the band gap and the permittivities, and pydefect 0.10.1 for the correction"}, "notes": ["Charges from +1 to −1 were calculated, in a supercell of 48 atoms whose images lie 11.2 Å apart. There, at one mean-value k-point, away from Γ, VASP relaxed seven defect structures with PBEsol, and then, with r²SCAN+rVV10, the best at each charge that the defect held. A relaxation stops, often at its first step in the second functional, once it is predicted to gain under 4 meV more in the first or 8 meV in the second, and that gain is counted. One that runs out of steps may have up to 50 meV left. The size correction (after Kumagai and Oba) uses a static permittivity of 10.6 to 14.5 by axis.", "A shallow level's depth isn't the hybrid's own, since the model takes its mass and permittivity from the study in r²SCAN.", "The remaining notes are on the crystal's structure and ground state.", "r²SCAN+rVV10 puts Cu's and Ag's filled d levels too high, so such a compound's gap is typically 0.6 to 1.1 eV too narrow, and can close."], "caution": "Some of these results are doubtful; see the notes after them.", "values": {"host_band_gap_eV": 0.87, "stable_charges": [0, -1], "transition_levels": [{"charges": "0/-1", "above_valence_band_eV": 0.03, "below_conduction_band_eV": 0.83, "kind": "shallow acceptor"}]}, "structure": {"cell": {"a": 7.14, "b": 7.463, "c": 8.339}, "sites": [["Ag", "4i", 0, 0, 0.3208], ["Ba", "2b", 0.5, 0, 0], ["Sn", "2d", 0, 0.5, 0], ["Se", "8k", 0.205, 0.3019, 0.1738]], "relaxed_in": "r²SCAN+rVV10", "starting_structure": "a measured one from the Crystallography Open Database"}, "ground_state": {"method": "r²SCAN+rVV10", "program": "our DFT code", "energy_above_hull_meV_per_atom": 0, "magnetic_order": "none"}, "notes_on_the_results": {"notes": ["VASP then ran HSE06 on two of the defect's structures and on the perfect cell, with the atoms held. Those are the states that were stable in r²SCAN or might become so, and the hybrid hasn't tested any other charge. The valence-band top is the perfect cell's highest level, moved by r²SCAN's step from its k-point to the true top, and the gap of 0.9 eV is HSE06's by our DFT code. These values leave out spin–orbit coupling, which hardly changes the ground state's gap.", "As the Fermi level rises through the gap, the defect's charge goes from 0 to −1. (0/−1) is shallow: no deeper state of its hole was found, and a hydrogen-like model with a calculated band mass of 0.36 free-electron masses binds it by roughly 0.032 eV. No positive state was found to be stable in the gap.", "Counting from the valence-band top, the study from r²SCAN+rVV10's energies, in the same gap, has (0/−1) shallow, about 0.032 eV from the valence-band top by a hydrogen-like model.", "At a charge of −1, its 4 nearest Se (at first 2.57 to 2.95 Å away) move about 0.1 Å inwards, and its nearest Ag (at first 2.99 Å away) moves about 0.25 Å outwards.", "In HSE06 some of the charge is in a band at a charge of 0, so that state is left out.", "These further numbers aren't settled. A state at a charge of 0 isn't counted, since some of the charge is in a band. If it is counted, then by HSE06's own states, at 0 and −1, (0/−1) lies 0.23 eV inside the valence band. The energy of so spread a hole depends on the cell. At its one k-point, the perfect crystal's highest filled level lies 0.35 eV below the valence-band top, and the hole gains up to 0.10 eV by exchange with itself."], "on_the_method": {"known_error": "This sort of defect wasn't checked systematically, but donors' levels deeper than 0.1 eV were 0.3 eV from measured ones on average, and anion vacancies' 0.5 eV."}}, "run_times": {"this_property": ["Our DFT code, r²SCAN single point, 2 runs (8 atoms): 7 s (45 k-points) and 13 s (192 k-points) on 4 vCPUs (AMD EPYC).", "Our DFT code, r²SCAN single point with band energies, 2 runs (8 atoms, 108 k-points): 13 s (bands at 8 k-points) and 33 s (bands at 95 k-points) on 4 vCPUs (AMD EPYC).", "Our DFT code, HSE06 single point with band energies (8 atoms, 4×4×4 k-mesh, bands at 2 k-points): 62 s on 16 vCPUs (AMD EPYC).", "Our DFT code, HSE06 single point (8 atoms, 4×4×4 k-mesh): 48 s on 16 vCPUs (AMD EPYC).", "Our DFT code, r²SCAN single point with band energies (8 atoms, 96 k-points, bands at 4 k-points): 14 s on 4 vCPUs (AMD EPYC).", "Our DFT code, r²SCAN DFPT Γ-point phonons, permittivity and Born charges with their ground state (8 atoms, 192 k-points, 8×8×8 k-mesh for the density and further k-points of its own for the field's response): 1.9 min on 16 vCPUs (AMD EPYC).", "pydefect, finite-size charge corrections, 7 runs: 2 to 3 s each on 4 vCPUs (AMD EPYC), summing to 16 s.", "Its runs, timed or not, include those on the perfect crystal, and the semilocal search for the defect's structures."]}}